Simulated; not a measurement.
{"formula": "SrPtGeSi2", "space_group": "I4mm", "property": "electric field gradients and quadrupole couplings", "method": {"name": "r²SCAN", "program": "dft", "known_error": "These runs use's own PAW data, which differ from the ground state's."}, "notes": ["The gradients are for atoms at rest. Vzz is the tensor's principal value of largest size. A coupling is the size of eQVzz/h, for the isotope's tabulated quadrupole moment Q (Stone, IAEA, INDC(NDS)-0833, 2021).", "Spin–orbit coupling is left out, which can move the gradients at and beside Pt. In our tests it moved some heavy elements' by next to nothing, and Bi's in Bi₂Se₃ by over half.", "We haven't compared a gradient at Pt with measurement, so the known error doesn't cover it."], "caution": "Some of these results are doubtful; see the notes after them.", "values": {"sites": {"Sr": {"Vzz_1e21_V_per_m2": 1.37, "asymmetry": 0.0, "isotope": "87Sr", "quadrupole_coupling_size_MHz": 10.1, "highest_NQR_line_MHz": 1.68}, "Pt": {"Vzz_1e21_V_per_m2": -2.21, "asymmetry": 0.0, "Vzz_axis": "along c (towards a neighbouring Ge)"}, "Ge": {"Vzz_1e21_V_per_m2": -6.77, "asymmetry": 0.0, "isotope": "73Ge", "quadrupole_coupling_size_MHz": 32.1, "highest_NQR_line_MHz": 5.35}, "Si": {"Vzz_1e21_V_per_m2": 5.22, "asymmetry": 0.16}}}, "structure": {"cell": {"a": 4.366, "c": 10.094}, "sites": [["Sr", "2a", 0, 0, 0], ["Pt", "2a", 0, 0, 0.347], ["Ge", "2a", 0, 0, 0.5997], ["Si", "4b", 0, 0.5, 0.2442]], "relaxed_in": "r²SCAN", "starting_structure": "a calculated one from the Open Quantum Materials Database"}, "ground_state": {"method": "r²SCAN", "program": "dft", "energy_above_hull_meV_per_atom": 16, "magnetic_order": "none"}, "notes_on_the_results": {"notes": ["By Löwdin's projections in the DFT code, Pt's d orbitals hold 8.93 electrons, and dxy + dx²−y² − (dxz + dyz)/2 − dz² is −0.09, with z along the axis of Vzz. These counts move charge from anions to cations, so they compare only between sites with like neighbours, and to about 0.03 electron. A positive imbalance makes Vzz more positive, but uneven p orbitals, which aren't counted, often outweigh it.", "The gradient at Pt is what is left of large parts that cancel.", "At Sr, Ge and Si, a coarser mesh of k-points may change the gradient by up to a quarter, or by 0.04 × 10²¹ V/m² where it is small."]}, "run_times": {"this_property": ["r²SCAN single point with electric field gradients (5 atoms, 4,096 k-points): 61 s on 4 vCPUs (Intel Xeon).", "r²SCAN single point with electric field gradients on a coarser k-mesh as a check (5 atoms, 2,025 k-points): 49 s on 4 vCPUs (Intel Xeon).", "r²SCAN single point (5 atoms, 972 k-points): 9 s on 4 vCPUs (AMD EPYC).", "Together these used 7.9 vCPU-minutes."]}}